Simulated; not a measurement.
{"formula": "Nb4InC2Bi", "space_group": "P-6m2", "property": "plasma frequency and Fermi velocity", "method": {"name": "r²SCAN", "program": "The DFT code and BoltzTraP2 26.3.1", "known_error": "In our tests on 28 metals, its plasma frequencies missed the measured ones by 13% in the median and were mostly too high, most of all in the magnets Fe and FeSn, at 1.7 and 2.6 times the measured."}, "notes": ["BoltzTraP2 interpolated the bands from 132 irreducible k-points. The sums over the Fermi surface are at 300 K, without spin–orbit coupling. The plasma frequency is Drude's, unscreened. All electrons are taken to have one mean free path λ, which isn't calculated. Correlations that make electrons heavier are left out."], "values": {"plasma_frequency_eV": 4.26, "rms_fermi_velocity_1e5_m_per_s": 5.11, "resistivity_times_mean_free_path_1e-16_ohm_m2": 15.0, "lowest_plasma_frequency_eV": 2.57, "highest_plasma_frequency_eV": 4.9, "resistivity_times_mean_free_path_along_best_axis_1e-16_ohm_m2": 11.7, "resistivity_times_mean_free_path_along_worst_axis_1e-16_ohm_m2": 34.2}, "structure": {"cell": {"a": 3.294, "c": 13.887}, "sites": [["Nb", "2g", 0, 0, 0.3321], ["Nb", "2h", "1/3", "2/3", 0.1701], ["In", "1a", 0, 0, 0], ["C", "2i", "2/3", "1/3", 0.2513], ["Bi", "1d", "1/3", "2/3", 0.5]], "relaxed_in": "r²SCAN", "starting_structure": "a calculated one from the Open Quantum Materials Database"}, "ground_state": {"method": "r²SCAN", "program": "dft", "energy_above_hull_meV_per_atom": 102, "magnetic_order": "none"}, "notes_on_the_results": {"notes": ["The plasma frequency is 4.90 eV in the ab plane and 2.57 along c, with a root mean square of 4.26. On their own k-mesh, these sums have 0.43 states per eV and atom at the Fermi level.", "The resistivity times λ is 11.7 × 10⁻¹⁶ Ω m² in the ab plane and 34.2 along c, with a harmonic mean of 15.0."]}, "run_times": {"this_property": ["r²SCAN single point with band energies, 2 runs (8 atoms, 432 k-points): 18 s (bands at 72 k-points) and 18 s (bands at 132 k-points) on 4 vCPUs (AMD EPYC).", "r²SCAN single point with band energies (8 atoms, 432 k-points, bands at 320 k-points): 13 s on 16 vCPUs (AMD EPYC).", "BoltzTraP2, band interpolation and Boltzmann transport, 2 runs (8 atoms, 5 bands): 7 s (72 irreducible k-points) and 8 s (132 irreducible k-points) on 4 vCPUs (Intel Xeon).", "Together these used 6.9 vCPU-minutes."]}}